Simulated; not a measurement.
{"kind": "a ferroelectric domain wall's energy and its barrier to moving", "material": "LiNbO₃", "phase": "the lithium niobate structure (R3c, on hexagonal axes), whose non-polar parent is R-3c", "condition": "a bulk crystal strained across its polar axis, by +1% in both directions, with c relaxed, as in a film", "wall": "180° wall on (11-20), the Y wall", "method": "Plane-wave PAW DFT at 0 K, with no applied field and no zero-point energy, in our DFT code, whose builds are named with the runs below. The main method is r²SCAN+rVV10, on whose forces the structures were relaxed. The periodic cell has 110 sites and two walls, and is 28 Å long. Its first two vectors are the single domain's, and its third was free, under that domain's own stress, so that the energies are enthalpies. The two domains were joined at a plane and relaxed, from 2 starts. The learned potential PET-MAD then relaxed 45 shaken or shifted copies of one wall, and DFT tried 1 of the other forms that it found. The step is a climbing elastic band of 15 images, on which one wall moves by 2.58 Å to its next like place, everywhere at once. PET-MAD relaxed 4 starting paths, and DFT 1 of them, with steps that the potential proposed. Since the path can have several humps, each method's barrier is its highest single point among the images that lie over 60% of the way up its band, or up the main method's, less any that ties with the top. LDA and HSE06 may have a lower path of their own, or a higher point between two images. All that was done again in r²SCAN and PBEsol, each from its own relaxed crystal. The values in LDA and HSE06 are single points on the main method's structures, stretched to each one's own lattice, which tend to agree better than separate relaxations would. Our DFT code's energies are on a 4×4×1 k-mesh through Γ, where the relaxations and the images of the band had a coarser, shifted 2×4×1, on which a barrier and its field can be a tenth higher, at a cutoff of 540 eV (510 in HSE06). Its search for lower electronic states was on for each of those points, which were closed shells, without spin. A real wall moves far more easily, by small nuclei and with the help of heat.", "numerical_checks": "In a few early wurtzites and PbTiO₃, VASP's wall energies and barriers on the same structures lay within 3% of these. In 19 walls a search three times as wide changed no energy by over 0.1%, and lowered no barrier by over 3.4 mJ/m² (7%). In short cells of 17 wurtzites and PbTiO₃ the RPA's wall energies lay 3 to 14% over r²SCAN's, and its barriers within 9%. In AgI, CuI and CuBr its energies were 25 to 290% higher, and its barriers up to 41%. In nine fluorites its energies lay within 3%, but for the Pbca wall's, which were about 10 mJ/m² (35 to 71%) lower, and its barriers were up to 54% higher. In longer cells GaN's values moved by under 1%, and the energy and barrier of PbTiO₃'s 90° wall by 1.5 and 11%.", "series": ["The 180° wall on (11-20), the Y wall, in bulk LiNbO₃ that is strained across its polar axis, changing the biaxial strain"], "lab_check": "No measured barrier or binding energy was found, nor any directly measured wall energy, so those are unchecked. The main method met all three marks on walls' structure, which were set beforehand. Across LiNbO₃'s Y wall Nb's shift changes by 55.5 pm, against an imaged 55 (1% more), and goes from −90% to +90% in 4.8 Å, against 2.6 to 5.2 (arXiv:1807.06525). The Y wall is 11% lower than the X wall, and is the one that real domains favour (as quoted in arXiv:1611.02059).", "wall_energy_mJ_per_m2": {"r²SCAN+rVV10": 166.6, "r²SCAN": 167.3, "PBEsol": 137.8, "LDA": 118.0, "HSE06": 169.4}, "barrier_to_one_step_mJ_per_m2": {"r²SCAN+rVV10": 41.0, "r²SCAN": 39.4, "PBEsol": 34.5, "HSE06": 36.5}, "frame": "The wall lies in the xy plane, with the domain A above it and B below, and a step moves it upwards, so that B grows. From the non-polar parent, A's cations are shifted against its anions towards +x, and B's towards −x, and at a 90° wall both towards +z as well. A row is a line of atoms along x.", "in_r²SCAN+rVV10": {"single_domain": {"lattice_Å": {"a": 5.168, "c": 13.757}, "tensile_stress_GPa": {"a": 2.3, "c": 0.0}, "change_of_polarisation_as_the_wall_passes_by_Berry_phases_µC_per_cm2": 161.7}, "expansion_across_the_wall_pm": -3, "offset_of_A's_Nb_lattice_from_B's_along_x_and_y_pm": [28, 6], "width_2ξ_of_a_tanh_profile_Å": 2.6, "largest_polar_shift_along_y_in_the_wall_Å": 0.03, "rows_across_the_wall": {"columns": "element, height above the wall (Å), shift along x (Å) from the middle of its 6 oxygens, or for Li of the triangle that it passes through", "rows": ["Nb -6.4 -0.270", "Li -6.4 -0.711", "Nb -3.9 -0.255", "Li -3.9 -0.693", "Nb -1.3 -0.186", "Li -1.3 -0.602", "Nb 1.3 0.187", "Li 1.3 0.603", "Nb 3.9 0.256", "Li 3.9 0.694", "Nb 6.5 0.274", "Li 6.5 0.707"]}, "bonds_and_charges": {"about": "An ion's neighbours are the counter-ions within 1.27 times the mean of its three shortest bonds.", "in_a_domain": {"Li": {"ions_by_number_of_neighbours": {"6": 2}, "shortest_mean_longest_bond_Å": [2.058, 2.152, 2.249], "least_and_most_Bader_charge": [0.91, 0.91]}, "Nb": {"ions_by_number_of_neighbours": {"6": 2}, "shortest_mean_longest_bond_Å": [1.88, 2.006, 2.133], "least_and_most_Bader_charge": [2.87, 2.87]}, "O": {"least_and_most_Bader_charge": [-1.26, -1.26]}}, "within_2.9_Å_of_the_wall": {"O": {"least_and_most_Bader_charge": [-1.32, -1.23]}, "Li": {"ions_by_number_of_neighbours": {"6": 4}, "shortest_mean_longest_bond_Å": [2.008, 2.164, 2.439], "least_and_most_Bader_charge": [0.91, 0.91]}, "Nb": {"ions_by_number_of_neighbours": {"6": 4}, "shortest_mean_longest_bond_Å": [1.873, 1.996, 2.128], "least_and_most_Bader_charge": [2.89, 2.89]}}, "the_same_at_the_top_of_the_step": {"Li": {"ions_by_number_of_neighbours": {"3": 1, "6": 5}, "shortest_mean_longest_bond_Å": [1.933, 2.144, 2.472], "least_and_most_Bader_charge": [0.91, 0.91]}, "Nb": {"ions_by_number_of_neighbours": {"6": 6}, "shortest_mean_longest_bond_Å": [1.872, 1.997, 2.136], "least_and_most_Bader_charge": [2.88, 2.9]}, "O": {"least_and_most_Bader_charge": [-1.31, -1.23]}}}, "step": {"wall's_area_in_the_cell_Å2": 41.0, "images'_energies_meV": [0, 10, 30, 54, 73, 84, 89, 93, 102, 109, 110, 110, 110, 59, 28, 9, 0], "share_of_the_step's_dipole_by_formal_charges": [0.0, 0.05, 0.09, 0.14, 0.19, 0.25, 0.32, 0.4, 0.47, 0.53, 0.57, 0.59, 0.59, 0.85, 0.91, 0.95, 1.0], "furthest_move": "Li, by 1.13 Å", "field_that_would_tilt_every_image_below_the_start_to_first_order_MV_per_cm": 3.5}}, "in_r²SCAN": {"lattice_Å": {"a": 5.189, "c": 13.806}, "tensile_stress_GPa": {"a": 2.2, "c": 0.0}, "change_of_polarisation_as_the_wall_passes_by_Berry_phases_µC_per_cm2": 163.3, "width_2ξ_Å": 2.6}, "in_PBEsol": {"lattice_Å": {"a": 5.184, "c": 13.745}, "tensile_stress_GPa": {"a": 2.1, "c": 0.0}, "change_of_polarisation_as_the_wall_passes_by_Berry_phases_µC_per_cm2": 156.5, "width_2ξ_Å": 2.6}, "band_edges": {"about": "On the k-mesh, with the potentials lined up in the middles of the domains.", "r²SCAN+rVV10": {"gap_of_a_single_domain_eV": 4.008, "gap_of_the_cell_with_walls_eV": 3.533, "shifts_of_its_valence_and_conduction_edges_eV": [0.07, -0.41]}, "HSE06": {"gap_of_a_single_domain_eV": 5.0, "gap_of_the_cell_with_walls_eV": 4.504, "shifts_of_its_valence_and_conduction_edges_eV": [0.07, -0.43]}}, "structure_in_r²SCAN+rVV10": {"about": "The atoms within 5.5 Å of the plane where the domains were joined, in Å.", "cell": [[13.757, 0.0, 0.0], [-4.586, 2.984, 0.0], [4.586, 1.492, 28.374]], "atoms": ["O -1.206 1.237 -5.456", "O 1.092 -0.266 -4.897", "O 5.661 0.103 -4.790", "O 10.251 -0.145 -4.529", "Li 7.279 1.414 -3.855", "Li 0.368 1.361 -3.878", "Nb 4.263 1.372 -3.867", "Nb -2.626 1.376 -3.872", "O 3.355 -0.129 -3.216", "O 12.538 0.138 -2.947", "O 3.375 2.724 -2.842", "O 5.661 1.245 -2.291", "O 10.203 1.620 -2.246", "O 1.055 1.364 -1.967", "Li 2.651 -0.051 -1.310", "Li 9.576 -0.063 -1.346", "Nb -0.318 -0.098 -1.258", "Nb 6.573 -0.124 -1.318", "O 7.918 1.382 -0.649", "O 3.225 1.612 -0.288", "O -1.351 1.264 -0.338", "O -3.619 2.721 0.279", "O 5.543 0.087 0.329", "O 5.446 2.953 0.641", "Li 8.374 1.412 1.337", "Li 1.542 1.402 1.301", "Nb 4.511 1.449 1.251", "Nb 11.379 1.473 1.310", "O -1.448 2.969 1.958", "O 12.292 0.106 2.284", "O 3.159 2.714 2.235", "O 5.411 1.212 2.937", "O 9.992 1.607 2.837", "O 0.839 1.477 3.208", "Li -0.756 2.974 3.870", "Li 6.087 2.917 3.848", "Nb 9.105 2.958 3.861", "Nb 2.232 2.957 3.864", "O 7.698 1.497 4.518", "O 3.100 1.616 4.883", "O 12.294 1.247 4.785", "O 0.811 3.098 5.442"]}, "run_times": ["r²SCAN+rVV10 relaxation of the unit cell in our DFT code, with starts or steps proposed by the learned potential PET-MAD, and its Berry phases, 2 runs (10 atoms): 70 to 77 s each on 8 vCPUs (AMD EPYC).", "r²SCAN+rVV10 relaxations and elastic bands of a clean wall in our DFT code, with starts or steps proposed by the learned potential PET-MAD (110 atoms): 837 s on 16 vCPUs (AMD EPYC).", "r²SCAN+rVV10 elastic band in our DFT code, repeated with more images, with starts or steps proposed by the learned potential PET-MAD (110 atoms): 787 s on 16 vCPUs (AMD EPYC).", "r²SCAN+rVV10 single points in our DFT code, with a search for lower electronic states (110 atoms): 1,326 s on 16 vCPUs (Intel Xeon).", "LDA relaxation of the unit cell in our DFT code, with starts or steps proposed by the learned potential PET-MAD, and its Berry phases, 2 runs (10 atoms): 43 to 51 s each on 8 vCPUs (AMD EPYC).", "LDA single points in our DFT code, with a search for lower electronic states (110 atoms): 294 s on 16 vCPUs (Intel Xeon).", "HSE06 relaxation of the unit cell in our DFT code, with starts or steps proposed by the learned potential PET-MAD, 2 runs (10 atoms): 81 to 138 s each on 8 vCPUs (AMD EPYC).", "HSE06 single points in our DFT code, with a search for lower electronic states (110 atoms): 185 s on one H100.", "r²SCAN relaxation of the unit cell in our DFT code, with starts or steps proposed by the learned potential PET-MAD, and its Berry phases, 2 runs (10 atoms): 77 to 94 s each on 8 vCPUs (AMD EPYC).", "r²SCAN relaxations and elastic bands of a clean wall in our DFT code, with starts or steps proposed by the learned potential PET-MAD (110 atoms): 1,821 s on 16 vCPUs (Intel Xeon).", "r²SCAN elastic band in our DFT code, repeated with more images, with starts or steps proposed by the learned potential PET-MAD (110 atoms): 706 s on 16 vCPUs (AMD EPYC).", "r²SCAN single points in our DFT code, with a search for lower electronic states (110 atoms): 1,727 s on 16 vCPUs (Intel Xeon).", "PBEsol relaxation of the unit cell in our DFT code, with starts or steps proposed by the learned potential PET-MAD, and its Berry phases, 2 runs (10 atoms): 50 to 51 s each on 8 vCPUs (AMD EPYC).", "PBEsol relaxations and elastic bands of a clean wall in our DFT code, with starts or steps proposed by the learned potential PET-MAD (110 atoms): 6,210 s on 16 vCPUs (Intel Xeon).", "PBEsol elastic band in our DFT code, repeated with more images, with starts or steps proposed by the learned potential PET-MAD (110 atoms): 570 s on 16 vCPUs (AMD EPYC).", "PBEsol single points in our DFT code, with a search for lower electronic states (110 atoms): 288 s on 16 vCPUs (AMD EPYC)."]}